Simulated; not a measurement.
{"series": "The step along [010] on Ir(100)", "what_changes": "the terraces' width", "about": "These values are gathered from the members' own records, and the series may have further members that aren't given here. A pair of members is compared in the methods that have both. The methods disagree on it if two put it in opposite orders, each by more than any stated margin, and it's otherwise too close to tell if one is within that margin. Signs are counted likewise. A percentage is null where the mean size is within the margin. Agreement between methods doesn't show that they're right.", "quantities": [{"quantity": "the step's energy, in meV/Å", "methods_and_checks": ["Single points in VASP on PBEsol's structures, each stretched to the method's own bulk lattice, at 0 K and with no reconstruction. The slabs are about 18 Å thick, with 0.3 eV of smearing. The method missed our check against 13 measured step energies: r²SCAN+rVV10 was within 20% on Cu, Ag, Pt and Pb, but far off on TiN(111) and Nb(110). Its dipoles were 28% and 76% under two measured ones."], "members": [{"member": "5.8 Å, on (301)", "r²SCAN+rVV10": 138.9, "PBEsol": 146.5, "RPBE": 109.7, "LDA": 154.4}, {"member": "7.7 Å, on (401)", "r²SCAN+rVV10": 131.3, "PBEsol": 138.7, "RPBE": 102.0, "LDA": 146.2}, {"member": "9.6 Å, on (501)", "r²SCAN+rVV10": 131.9, "PBEsol": 139.2, "RPBE": 103.1, "LDA": 146.8}, {"member": "13.4 Å, on (701)", "r²SCAN+rVV10": 133.9, "PBEsol": 140.1, "RPBE": 104.6, "LDA": 147.7}], "agreement": {"margin": 3.0, "all methods": {"on_each_member's_sign": {"agree": 4, "disagree": 0}, "on_each_pair's_order": {"agree": 3, "disagree": 0, "too_close_to_tell": 3}}, "PBEsol against r²SCAN+rVV10": {"on_each_member's_sign": {"agree": 4, "disagree": 0}, "on_each_pair's_order": {"agree": 3, "disagree": 0, "too_close_to_tell": 3}, "mean_difference": 7.12, "mean_absolute_difference_as_percent_of_the_mean_size": 5.3, "mean_absolute_difference_in_changes_between_members_as_percent_of_their_mean_size": 17.3}, "RPBE against r²SCAN+rVV10": {"on_each_member's_sign": {"agree": 4, "disagree": 0}, "on_each_pair's_order": {"agree": 3, "disagree": 0, "too_close_to_tell": 3}, "mean_difference": -29.2, "mean_absolute_difference_as_percent_of_the_mean_size": 21.8, "mean_absolute_difference_in_changes_between_members_as_percent_of_their_mean_size": 6.5}, "LDA against r²SCAN+rVV10": {"on_each_member's_sign": {"agree": 4, "disagree": 0}, "on_each_pair's_order": {"agree": 3, "disagree": 0, "too_close_to_tell": 3}, "mean_difference": 14.8, "mean_absolute_difference_as_percent_of_the_mean_size": 11.0, "mean_absolute_difference_in_changes_between_members_as_percent_of_their_mean_size": 20.6}}}, {"quantity": "the step's dipole, in debye for each period", "methods_and_checks": ["Single points in VASP on PBEsol's structures, each stretched to the method's own bulk lattice, at 0 K and with no reconstruction. The slabs are about 18 Å thick, with 0.3 eV of smearing. The method missed our check against 13 measured step energies: r²SCAN+rVV10 was within 20% on Cu, Ag, Pt and Pb, but far off on TiN(111) and Nb(110). Its dipoles were 28% and 76% under two measured ones."], "members": [{"member": "5.8 Å, on (301)", "r²SCAN+rVV10": 0.288, "PBEsol": 0.266, "RPBE": 0.258, "LDA": 0.258}, {"member": "7.7 Å, on (401)", "r²SCAN+rVV10": 0.292, "PBEsol": 0.27, "RPBE": 0.26, "LDA": 0.262}, {"member": "9.6 Å, on (501)", "r²SCAN+rVV10": 0.291, "PBEsol": 0.268, "RPBE": 0.26, "LDA": 0.26}, {"member": "13.4 Å, on (701)", "r²SCAN+rVV10": 0.292, "PBEsol": 0.269, "RPBE": 0.261, "LDA": 0.26}], "agreement": {"margin": 0.02, "all methods": {"on_each_member's_sign": {"agree": 4, "disagree": 0}, "on_each_pair's_order": {"agree": 0, "disagree": 0, "too_close_to_tell": 6}}, "PBEsol against r²SCAN+rVV10": {"on_each_member's_sign": {"agree": 4, "disagree": 0}, "on_each_pair's_order": {"agree": 0, "disagree": 0, "too_close_to_tell": 6}, "mean_difference": -0.0225, "mean_absolute_difference_as_percent_of_the_mean_size": 7.7, "mean_absolute_difference_in_changes_between_members_as_percent_of_their_mean_size": null}, "RPBE against r²SCAN+rVV10": {"on_each_member's_sign": {"agree": 4, "disagree": 0}, "on_each_pair's_order": {"agree": 0, "disagree": 0, "too_close_to_tell": 6}, "mean_difference": -0.031, "mean_absolute_difference_as_percent_of_the_mean_size": 10.7, "mean_absolute_difference_in_changes_between_members_as_percent_of_their_mean_size": null}, "LDA against r²SCAN+rVV10": {"on_each_member's_sign": {"agree": 4, "disagree": 0}, "on_each_pair's_order": {"agree": 0, "disagree": 0, "too_close_to_tell": 6}, "mean_difference": -0.0307, "mean_absolute_difference_as_percent_of_the_mean_size": 10.6, "mean_absolute_difference_in_changes_between_members_as_percent_of_their_mean_size": null}}}]}